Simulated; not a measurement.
{"formula": "C24H20O4PRe", "space_group": "I-4", "property": "electric field gradients and quadrupole couplings", "method": {"name": "r²SCAN+rVV10", "program": "dft", "known_error": "In our tests on 74 crystals, 83 quadrupole couplings of various elements lay typically 10% from the measured ones, and within 25% four times in five, though small ones can be far off."}, "notes": ["The gradients are for atoms at rest. Vzz is the tensor's principal value of largest size. A coupling is the size of eQVzz/h, for the isotope's tabulated quadrupole moment Q (Stone, IAEA, INDC(NDS)-0833, 2021). A site's number counts its element's sites in the structure's order. The gradients are calculated with harder PAW data than usual, which can change the gradients at elements other than Re by about a tenth.", "Spin–orbit coupling is left out, which can move the gradients at and beside Re. In our tests it moved some heavy elements' by next to nothing, and Bi's in Bi₂Se₃ by over half.", "Our tests had no ²H. Where water or a CH₃, NH₃ or NH₄ group turns, a measured coupling is an average, and can be far smaller.", "The remaining notes are on the crystal's structure and ground state.", "In a crystal of molecules, the gap in r²SCAN+rVV10 was typically 35 to 45% narrower than by G₀W₀ in our tests."], "caution": "The crystal's structure or ground state is in some doubt; see the notes after the results.", "values": {"sites": {"Re": {"Vzz_1e21_V_per_m2": -1.29, "asymmetry": 0.0, "Vzz_axis": "along c", "isotope": "187Re", "quadrupole_coupling_size_MHz": 60.5, "highest_NQR_line_MHz": 18.1}, "H1": {"Vzz_1e21_V_per_m2": 2.67, "asymmetry": 0.06, "isotope": "2H", "quadrupole_coupling_size_MHz": 0.185, "highest_NQR_line_MHz": 0.141}, "H2": {"Vzz_1e21_V_per_m2": 2.73, "asymmetry": 0.08, "isotope": "2H", "quadrupole_coupling_size_MHz": 0.189, "highest_NQR_line_MHz": 0.145}, "H3": {"Vzz_1e21_V_per_m2": 2.77, "asymmetry": 0.04, "isotope": "2H", "quadrupole_coupling_size_MHz": 0.191, "highest_NQR_line_MHz": 0.146}, "H4": {"Vzz_1e21_V_per_m2": 2.79, "asymmetry": 0.06, "isotope": "2H", "quadrupole_coupling_size_MHz": 0.193, "highest_NQR_line_MHz": 0.147}, "H5": {"Vzz_1e21_V_per_m2": 2.76, "asymmetry": 0.05, "isotope": "2H", "quadrupole_coupling_size_MHz": 0.19, "highest_NQR_line_MHz": 0.145}, "C1": {"Vzz_1e21_V_per_m2": 4.13, "asymmetry": 0.23}, "C2": {"Vzz_1e21_V_per_m2": 3.73, "asymmetry": 0.17}, "C3": {"Vzz_1e21_V_per_m2": -2.31, "asymmetry": 0.71}, "C4": {"Vzz_1e21_V_per_m2": 3.82, "asymmetry": 0.06}, "C5": {"Vzz_1e21_V_per_m2": 3.81, "asymmetry": 0.08}, "C6": {"Vzz_1e21_V_per_m2": 4.33, "asymmetry": 0.03}, "P": {"Vzz_1e21_V_per_m2": 0.059, "asymmetry": 0.0}, "O": {"Vzz_1e21_V_per_m2": 2.37, "asymmetry": 0.1, "isotope": "17O", "quadrupole_coupling_size_MHz": 1.46, "highest_NQR_line_MHz": 0.439}}}, "structure": {"cell": {"a": 12.287, "c": 6.788}, "sites": [["Re", "2a", 0, 0, 0], ["H", "8g", 0.0107, 0.261, 0.2963], ["H", "8g", 0.0324, 0.6661, 0.9554], ["H", "8g", 0.0836, 0.8623, 0.523], ["H", "8g", 0.0942, 0.2357, 0.7388], ["H", "8g", 0.2209, 0.7916, 0.7556], ["C", "8g", 0.0481, 0.7058, 0.3985], ["C", "8g", 0.054, 0.3519, 0.962], ["C", "8g", 0.0708, 0.5945, 0.4052], ["C", "8g", 0.1025, 0.7762, 0.5251], ["C", "8g", 0.1254, 0.2967, 0.8392], ["C", "8g", 0.18, 0.7363, 0.6558], ["P", "2c", 0, 0.5, 0.25], ["O", "8g", 0.1054, 0.9552, 0.852]], "relaxed_in": "r²SCAN+rVV10", "starting_structure": "a measured one from the Crystallography Open Database"}, "ground_state": {"method": "r²SCAN+rVV10", "program": "dft", "energy_above_hull_meV_per_atom": 208, "magnetic_order": "none"}, "notes_on_the_results": {"notes": ["By Löwdin's projections, Re's d orbitals hold 4.63 electrons, and dxy + dx²−y² − (dxz + dyz)/2 − dz² is 0.00, with z along the axis of Vzz. These counts move charge from anions to cations, so they compare only between sites with like neighbours, and to about 0.03 electron. A positive imbalance makes Vzz more positive, but uneven p orbitals, which aren't counted, often outweigh it.", "The remaining notes are on the crystal's structure and ground state.", "The crystal's relaxation moved far from the starting structure."]}, "run_times": {"this_property": ["r²SCAN+rVV10 single point with electric field gradients (50 atoms, 81 k-points, 800 eV cutoff): 54 s on 16 vCPUs (AMD EPYC).", "r²SCAN+rVV10 single point (50 atoms, 81 k-points): 30 s on 16 vCPUs (AMD EPYC).", "Together these used 22 vCPU-minutes."]}}